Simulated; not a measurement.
{"formula": "CaCu4Sb2", "space_group": "R-3m", "property": "electric field gradients and quadrupole couplings", "method": {"name": "r²SCAN", "program": "dft", "known_error": "In our tests on 74 crystals, 83 quadrupole couplings of various elements lay typically 10% from the measured ones, and within 25% four times in five, though small ones can be far off."}, "notes": ["The gradients are for atoms at rest. Vzz is the tensor's principal value of largest size. A coupling is the size of eQVzz/h, for the isotope's tabulated quadrupole moment Q (Stone, IAEA, INDC(NDS)-0833, 2021). A site's number counts its element's sites in the structure's order.", "Spin–orbit coupling is left out, which can move the gradients at and beside Sb. In our tests it moved some heavy elements' by next to nothing, and Bi's in Bi₂Se₃ by over half."], "caution": "Some of these results are doubtful; see the notes after them.", "structure": {"cell": {"a": 4.305, "c": 23.971}, "sites": [["Ca", "3a", 0, 0, 0], ["Cu", "6c", 0, 0, 0.1416], ["Cu", "6c", 0, 0, 0.4463], ["Sb", "6c", 0, 0, 0.2515]], "relaxed_in": "r²SCAN", "starting_structure": "a calculated one from the Alexandria database"}, "values": {"sites": {"Ca": {"Vzz_1e21_V_per_m2": -0.37, "asymmetry": 0.0, "isotope": "43Ca", "quadrupole_coupling_size_MHz": 0.361, "highest_NQR_line_MHz": 0.077}, "Cu1": {"Vzz_1e21_V_per_m2": 0.78, "asymmetry": 0.0, "Vzz_axis": "along c (towards a neighbouring Sb)", "isotope": "63Cu", "quadrupole_coupling_size_MHz": 4.16, "highest_NQR_line_MHz": 2.08}, "Cu2": {"Vzz_1e21_V_per_m2": 2.15, "asymmetry": 0.0, "Vzz_axis": "along c (towards a neighbouring Cu)", "isotope": "63Cu", "quadrupole_coupling_size_MHz": 11.4, "highest_NQR_line_MHz": 5.72}, "Sb": {"Vzz_1e21_V_per_m2": 1.82, "asymmetry": 0.0, "isotope": "121Sb", "quadrupole_coupling_size_MHz": 23.9, "highest_NQR_line_MHz": 7.16}}}, "ground_state": {"method": "r²SCAN", "program": "dft", "energy_above_hull_meV_per_atom": 58, "magnetic_order": "none"}, "notes_on_the_results": {"notes": ["By Löwdin's projections, Cu1's d orbitals hold 9.81 electrons, and dxy + dx²−y² − (dxz + dyz)/2 − dz² is +0.01, with z along the axis of Vzz; Cu2's d orbitals hold 9.80 electrons, and dxy + dx²−y² − (dxz + dyz)/2 − dz² is −0.04, with z along the axis of Vzz. These counts move charge from anions to cations, so they compare only between sites with like neighbours, and to about 0.03 electron. A positive imbalance makes Vzz more positive, but uneven p orbitals, which aren't counted, often outweigh it.", "At Ca and Sb, a coarser mesh of k-points may change the gradient by up to a quarter, or by 0.04 × 10²¹ V/m² where it is small.", "The remaining notes are on the crystal's structure and ground state.", "Learned potentials relaxed some other structures of this formula and put them higher, and DFT didn't calculate them, so one may still be lower."]}, "run_times": {"this_property": ["r²SCAN single point with electric field gradients (7 atoms, 3,200 k-points): 15 s on 16 vCPUs (AMD EPYC).", "r²SCAN single point with electric field gradients (7 atoms, 1,728 k-points): 33 s on 4 vCPUs (AMD EPYC).", "r²SCAN single point (7 atoms, 864 k-points): 28 s on 4 vCPUs (AMD EPYC).", "Together these used 8.1 vCPU-minutes."]}}